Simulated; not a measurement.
{"formula": "ScHfRuIr", "space_group": "F-43m", "property": "optical response and colour of a metal", "method": {"name": "r²SCAN", "program": "dft", "known_error": "In our tests on 21 metals, its reflectance near 633 nm missed the measured one by 4 percentage points in the median, but by 19 to 28 in copper, TiN and AuAl₂, and in an earlier test by 38 in VN."}, "notes": ["The spectrum is that of independent particles, without local fields or spin–orbit coupling. The free electrons' damping isn't calculated, but taken as 0.1 eV. The transitions between bands are smeared by 0.1 eV, and their lifetimes, which would smooth peaks and dips, are left out.", "A reflectance is a flat surface's at normal incidence, and the colour is that of its mirror reflection in daylight. They and ε are means over polarisations. The film is free-standing and has that mean ε, and the sunlight is AM1.5G. The sphere is far smaller than the wavelength, and a value for a range is a mean over photon energy. The dip is the lowest clear local minimum from 390 to 750 nm, and its place is only rough.", "The lowest plasmon is taken as the first energy at which ε₁ rises through zero with an ε₂ under 2, or under 5 if that zero is sharp. The strongest peak of energy loss can lie far higher. Over 8 eV ε₁ often grazes zero, so the plasmon can be many eV wide, and another zero could have counted. Its energy hasn't been tested against measurement."], "values": {"unscreened_plasma_energy_of_free_electrons_eV": 2.87, "lowest_plasmon_eV": 13.66, "interband_onset_eV": null, "reflectance_percent": {"450 nm": 40, "550 nm": 46, "633 nm": 53, "650 nm": 55}, "permittivity_at_633_nm": {"ε1": -1.9, "ε2": 16}, "dip_in_reflectance": {"wavelength_nm": 420, "reflectance_percent": 38}, "interband_ε2": {"0.5 eV": 61, "0.75 eV": 46, "1 eV": 38, "1.25 eV": 38, "1.5 eV": 37, "2 eV": 16, "3 eV": 11, "5 eV": 16}, "plasmonic_quality_−ε1/ε2_at_633_nm": 0.12, "colour_CIELAB": {"L*": 74, "a*": 2, "b*": 7, "C*": 7}, "sunlight_absorbed_by_an_opaque_piece_percent": 45, "daylight_through_a_10_nm_film_percent": 30, "absorption_of_a_small_sphere_in_water_um2_per_um3": {"400 to 700 nm": 15, "700 to 1350 nm": 4.1}, "mean_interband_ε2_from_800_to_2500_nm": 44}, "structure": {"cell": {"a": 6.445}, "sites": [["Sc", "4a", 0, 0, 0], ["Hf", "4b", 0.5, 0.5, 0.5], ["Ru", "4c", 0.25, 0.25, 0.25], ["Ir", "4d", 0.75, 0.75, 0.75]], "relaxed_in": "r²SCAN", "starting_structure": "a calculated one from the Alexandria database"}, "ground_state": {"method": "r²SCAN", "program": "dft", "energy_above_hull_meV_per_atom": 0, "magnetic_order": "none"}, "notes_on_the_results": {"notes": ["The mean ε₁ first rises through zero at 0.40 eV, but with an ε₂ of 70 that is too damped to count as a plasmon. The lowest zero that is sharp, or has little loss, is the plasmon at 13.66 eV.", "Up to 8 eV, the mean ε₂ of the transitions between bands has a local peak of 20 at 4.2 eV. It is already over 1 at 0.3 eV, the lowest energy that is looked at, so no onset is given. A clear window, in which it stays under 1 just above the plasmon, is looked for only where the plasmon lies under 5 eV.", "The absorption of a small sphere of it in water has no strong, clear peak between 0.5 and 5 eV, but rises to 34 μm² per μm³ by 5 eV. The sphere's plasmon needs ε₁ near −3.5 and a small ε₂."]}, "run_times": {"this_property": ["r²SCAN single point with independent-particle optics (4 atoms, 1,024 k-points, 41 empty bands, k·p interpolation between the k-points): 3.1 min on 4 vCPUs (AMD EPYC)."]}}